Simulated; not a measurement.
{"material": "amorphous In₄₆Al₃₅Sn₁₁Zn₈ oxide", "nominal_atomic_percent": {"Al": 13.92, "In": 18.29, "O": 60.24, "Sn": 4.37, "Zn": 3.18}, "how_its_cells_were_made": "The learned potential PET-MAD-S 1.6 cooled 6 melts of about 99 atoms (starting temperature 3400 to 3700 K) at 76 to 82 K/ps, with its pressure corrected to DFT's, to 45% of their starting temperature, and then to 300 K in a few ps. VASP, in r²SCAN+rVV10 without spin, then relaxed each glass's atoms and volume at 0 K. Springs kept the hot anions from pairing. So fast a quench leaves more disorder than a real glass has, and the composition may really crystallise or unmix.", "cell": "Number 1 of 6. One cell's values scatter about the glass's.", "atoms_in_the_cell": {"Al": 14, "In": 18, "O": 59, "Sn": 4, "Zn": 3}, "structure": {"method": "A learned potential's quench, last relaxed in r²SCAN+rVV10 by our DFT code.", "cubic_cell_side_angstrom": 10.605, "positions_angstrom": {"Al": [[0.72, 9.5, 7.42], [3.58, 1.27, 1.95], [6.45, 6.93, 1.87], [6.84, 8.39, 7.9], [3.56, 8.5, 4.46], [3.81, 4.15, 8.39], [1.38, 10.19, 2.77], [0.55, 10.38, 10.52], [3.79, 1.2, 9.33], [1.91, 1.59, 7.14], [8.86, 8.96, 5.95], [6.87, 4.15, 6.73], [5.69, 9.53, 5.69], [9.24, 8.44, 9.27]], "In": [[7.91, 6.35, 4.77], [8.76, 1.61, 1.39], [6.2, 3.73, 3.01], [3.38, 5.47, 2.69], [6.11, 9.91, 0.12], [4.46, 2.39, 5.28], [6.54, 3.25, 9.89], [3.41, 8.59, 0.64], [1.0, 7.05, 4.94], [0.89, 6.23, 0.64], [4.33, 5.55, 5.79], [1.64, 3.16, 0.0], [7.97, 1.92, 5.11], [7.18, 0.79, 8.2], [6.14, 6.22, 9.63], [1.02, 3.13, 3.45], [6.07, 0.2, 3.1], [9.09, 8.68, 2.12]], "O": [[6.32, 5.84, 6.05], [7.74, 2.41, 7.14], [5.51, 7.9, 0.67], [1.93, 4.19, 1.87], [1.46, 7.96, 6.85], [7.53, 10.26, 1.57], [9.99, 6.6, 1.97], [2.8, 7.84, 9.25], [3.07, 5.47, 7.43], [0.79, 4.94, 4.72], [0.02, 7.22, 9.51], [9.8, 4.47, 10.27], [8.58, 4.65, 6.07], [4.2, 10.0, 9.83], [7.19, 8.42, 6.1], [7.57, 9.54, 9.19], [4.47, 10.33, 1.74], [4.81, 2.07, 2.91], [9.62, 7.71, 4.95], [4.03, 4.23, 4.22], [7.52, 6.22, 0.64], [3.12, 6.78, 4.49], [1.69, 9.77, 1.11], [5.8, 0.64, 5.19], [2.52, 7.04, 1.64], [5.19, 8.99, 3.99], [7.57, 1.72, 3.12], [5.57, 1.47, 9.47], [4.07, 8.75, 6.12], [9.61, 9.07, 7.56], [1.93, 5.1, 9.82], [2.83, 2.68, 8.65], [7.3, 3.45, 1.16], [2.06, 1.23, 2.91], [1.98, 9.03, 3.93], [10.15, 2.43, 4.87], [3.19, 1.77, 0.34], [5.83, 9.93, 7.47], [0.35, 2.59, 7.64], [2.44, 2.45, 5.69], [8.21, 1.77, 9.86], [7.27, 4.66, 8.52], [10.24, 10.29, 2.97], [6.42, 3.32, 5.07], [3.29, 0.47, 7.73], [1.13, 10.15, 8.94], [1.02, 0.19, 6.31], [5.39, 5.64, 2.36], [0.2, 1.52, 0.1], [5.01, 3.7, 7.12], [7.95, 4.96, 3.27], [9.72, 9.34, 0.16], [9.96, 3.22, 2.11], [5.34, 7.61, 8.34], [0.06, 5.52, 7.45], [8.69, 10.57, 5.4], [4.83, 4.56, 9.8], [7.48, 7.74, 3.05], [8.02, 7.23, 8.65]], "Sn": [[3.87, 9.09, 8.06], [1.58, 6.5, 8.33], [10.44, 3.96, 6.22], [8.85, 4.85, 1.5]], "Zn": [[9.1, 5.54, 8.69], [9.8, 2.59, 9.19], [10.48, 0.47, 4.85]]}}, "density": {"method": "The volume that VASP's r²SCAN+rVV10 gave after the learned potential's quench.", "known_error": "It was 4% from the measured density (root mean square) in 45 oxide glasses and dense films.", "g_per_cm3": 5.65}, "thermal_conductivity": {"method": "Calculated by the harmonic theory of Allen and Feldman, in r²SCAN+rVV10 without spin, by our plane-wave PAW DFT code. That relaxed the cell's atoms again at its volume, to 0.003 eV/Å, and found its force constants by perturbation theory, at 500 eV and Γ. They were interpolated to 4×4×4 wavevectors, with the long-ranged forces of the Born charges. A mode's diffusivity sums its couplings to the others by the heat flux, and we gave that sum's delta function a Gaussian's standard deviation of 1.2 meV, which is four spacings of the lower half of the modes. The modes have Bose–Einstein statistics, and the structure is frozen at every temperature. Anharmonicity, the long free paths of sound waves, any electrons' heat and a film's interfaces are left out.", "known_error": "It usually reads low, and it failed its check on films. For about 55 bulk oxide glasses at room temperature, it gave a median 0.8 of the measured value, and 0.65 to 1.1 for eight in ten. About a quarter of those were measured as diffusivities, which we multiplied by our own heat capacities. For 19 oxide and nitride films the median was 0.8 too, but that range was 0.5 to 1.6, and it predicted the changes between one laboratory's films no better than assuming none. In–Zn and In–Ga–Zn oxides read 0.45 to 0.75, and no oxide of Hf or Zr could be checked. Other temperatures are nearly unchecked, and the cold values can be much lower still, as Si₃N₄'s was at 100 K.", "at_300_k_w_per_m_k": 0.833, "along_x_y_and_z_at_300_k_w_per_m_k": [0.889, 0.798, 0.813], "by_temperature_w_per_m_k": {"100 K": 0.426, "150 K": 0.583, "200 K": 0.696, "250 K": 0.776, "300 K": 0.833, "400 K": 0.905, "500 K": 0.945, "600 K": 0.969}}, "dielectric_response": {"method": "Perturbation theory in r²SCAN+rVV10 by our DFT code, on a shifted 2×2×2 mesh, with the ions' part from the harmonic modes at Γ. One soft mode can dominate that part in a cell.", "known_error": "These weren't themselves checked against measurements. In 356 oxide cells both constants were a median 2% above those of a method in VASP, whose static constant erred by about 25% against measured oxides. That one was 1.6 to 1.8 times too high for five of nine films with much La or Zr, and only 0.4 to 0.6 of the four highest measured constants, those of Nb₂O₅, SrTa₂O₆, LaLuO₃ and a bismuth borate.", "electronic_dielectric_constant": 3.88, "static_dielectric_constant": 13.7, "mean_born_charges_e": {"Al": 2.82, "In": 3.25, "O": -2.04, "Sn": 3.99, "Zn": 2.13}}, "run_times": ["r²SCAN+rVV10 relaxation, perturbation theory with a field and Allen–Feldman sums in our DFT code (98 atoms): 462 s on 16 vCPUs (AMD EPYC)."]}